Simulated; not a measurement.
{"series": "Wet etching of Si(OH)–Si at a corner of a ten-atom cage cut from silicon and capped with H, as on a (111) face, with 3 further water molecules", "what_changes": "the etchant", "about": "These values are gathered from the members' own records, and the series may have further members that aren't given here. A pair of members is compared in the methods that have both. The methods disagree on it if two put it in opposite orders, each by more than any stated margin, and it's otherwise too close to tell if one is within that margin. Signs are counted likewise. A percentage is null where the mean size is within the margin. Agreement between methods doesn't show that they're right.", "quantities": [{"quantity": "the free-energy barrier at 25 °C, in kJ/mol, as the largest rise from the separate reactants, their complex or an intermediate", "methods_and_checks": ["Each cluster is a free molecule, whose name gives the bond that breaks after a dash, or as atoms 1 and 2 of its SMILES, and one step's rate isn't a film's etch rate. The functionals' values are def2-TZVPD single points by PySCF 2.15.1, in SMD water unless another continuum is named, on B3LYP-D4's structures, which a learned potential proposed, and with B3LYP-D4's vibrations. Any CCSD(T) is Psi4 1.11's DLPNO, with MP2's correction to the basis limit and ωB97M-V's solvation. The separate reactants are the cluster alone, and the etchant with its waters, each at 1 mol/L but for water, which is pure. Every method's barrier is along the path whose top is the lowest found by ωB97M-V, though it may start from a minimum beside that path, and every method's highest free energy is on that same path, which needn't be the lowest by the other methods. These calculations missed their check against measurements. ωB97M-V's barriers are 13 kJ/mol (17%) off on average for molecules in water, and order 49 of 53 clearly different pairs rightly, but its differences are about as far off as the measured ones are large. Against films' etch rates it's 27 kJ/mol (30%) off for Si, Ge and their compounds, and 44 (54%) too low for metals' oxides. It orders only 24 of 35 clear pairs of films rightly, and wrongly makes nitride faster than silica in dilute HF, and Ge slower than Si in H₂O₂.", {"for": ["OH⁻", "H₃O⁺ (hydrolysis)", "water, helped by H₃PO₄", "water, helped by NH₃", "OH⁻ with N(CH₃)₄⁺"], "about": "Water's own path also runs in such a bath, so a barrier above water's doesn't mean that this etchant slows the step."}, {"for": ["H₃O⁺ (hydrolysis)"], "about": "H₃O⁺ has to stay beside the bond, and one of its own few waters attacks, so its barrier is probably higher than in a bath. "}, {"for": ["HF with H₃O⁺", "F⁻ with NH₄⁺", "HF₂⁻ with NH₄⁺", "OH⁻ with N(CH₃)₄⁺", "H₂O₂ with HF, as an oxidant", "H₂O₂ with F⁻, as an oxidant", "H₂O₂ with NH₃, as an oxidant", "H₂O₂ with HCl, as an oxidant", "peracetic acid with HF, as an oxidant", "H₂SO₅, as an oxidant"], "about": "The etchant's parts start together, and the cost of bringing them together from a dilute bath is left out."}, {"for": ["H₂O₂, as an oxidant", "HO₂⁻, as an oxidant", "peracetic acid, as an oxidant", "H₂O₂ with HF, as an oxidant", "H₂O₂ with F⁻, as an oxidant", "H₂O₂ with NH₃, as an oxidant", "H₂O₂ with HCl, as an oxidant", "peracetic acid with HF, as an oxidant", "H₂SO₅, as an oxidant"], "about": "In our oxidations by peroxides, ωB97M-V is on average 14 kJ/mol (about 12% of the barrier) above CCSD(T) at 100 highest saddles whose O–O is over 1.7 Å, by up to 49, but on average level with it at 292 shorter ones. So a barrier with a long O–O is probably too high, and its choice between two mechanisms with unlike O–O lengths is unreliable."}, {"for": ["H₂O₂, as an oxidant", "HO₂⁻, as an oxidant", "peracetic acid, as an oxidant", "H₂O₂ with HF, as an oxidant", "H₂O₂ with F⁻, as an oxidant", "H₂O₂ with NH₃, as an oxidant", "H₂O₂ with HCl, as an oxidant", "peracetic acid with HF, as an oxidant", "H₂SO₅, as an oxidant", "ClO⁻, as an oxidant"], "about": "The products' complex is the lowest oxidised form that was found, which may lie further steps beyond the last saddle."}, {"for": ["ClO⁻, as an oxidant"], "about": "The search sought only the transfer of the oxidant's O, and not of its Cl, which may be much faster."}], "members": [{"member": "water", "note": "Associative. Its record lists a doubt.", "ωB97M-V": 102.5, "PBE0-D3(BJ)": 102.5, "r²SCAN-D4": 96.9, "LC-ωPBE-D3(BJ)": 122.5, "ωB97M-V in C-PCM": 113.6}, {"member": "OH⁻", "note": "Associative.", "ωB97M-V": 57.6, "PBE0-D3(BJ)": 64.9, "r²SCAN-D4": 62.7, "LC-ωPBE-D3(BJ)": 63.1, "ωB97M-V in C-PCM": 57.6}, {"member": "H₃O⁺ (hydrolysis)", "note": "Direct.", "PBE0-D3(BJ)": 155.7, "r²SCAN-D4": 152.0, "LC-ωPBE-D3(BJ)": 173.3, "ωB97M-V in C-PCM": 176.5}, {"member": "HF", "note": "Associative. Its record lists a doubt.", "ωB97M-V": 86.8, "PBE0-D3(BJ)": 92.7, "r²SCAN-D4": 86.4, "LC-ωPBE-D3(BJ)": 109.0, "ωB97M-V in C-PCM": 98.1}, {"member": "F⁻", "note": "Associative.", "ωB97M-V": 64.1, "PBE0-D3(BJ)": 70.0, "r²SCAN-D4": 58.1, "LC-ωPBE-D3(BJ)": 90.7, "ωB97M-V in C-PCM": 57.5}, {"member": "HF₂⁻", "note": "Associative.", "ωB97M-V": 83.5, "PBE0-D3(BJ)": 83.2, "r²SCAN-D4": 69.1, "LC-ωPBE-D3(BJ)": 101.8, "ωB97M-V in C-PCM": 79.3}, {"member": "HF with H₃O⁺", "note": "Associative. Its zero leaves out the coming together of HF and H₃O⁺ from a dilute bath, whose free energy is +21 kJ/mol by ωB97M-V at 1 mol/L, from three waters round each. Its record lists a doubt.", "ωB97M-V": 109.9, "PBE0-D3(BJ)": 115.8, "r²SCAN-D4": 108.5, "LC-ωPBE-D3(BJ)": 131.6, "ωB97M-V in C-PCM": 126.9}, {"member": "F⁻ with NH₄⁺", "note": "Associative. Its zero leaves out the coming together of F⁻ and NH₄⁺ from a dilute bath, whose free energy is −6 kJ/mol by ωB97M-V at 1 mol/L, from three waters round each.", "ωB97M-V": 80.1, "PBE0-D3(BJ)": 78.8, "r²SCAN-D4": 75.2, "LC-ωPBE-D3(BJ)": 102.3, "ωB97M-V in C-PCM": 72.4}, {"member": "HF₂⁻ with NH₄⁺", "note": "Associative. Its zero leaves out the coming together of HF₂⁻ and NH₄⁺ from a dilute bath, whose free energy is +11 kJ/mol by ωB97M-V at 1 mol/L, from three waters round each.", "ωB97M-V": 75.5, "PBE0-D3(BJ)": 76.1, "r²SCAN-D4": 72.3, "LC-ωPBE-D3(BJ)": 95.0, "ωB97M-V in C-PCM": 77.6}, {"member": "water, helped by H₃PO₄", "note": "Associative. Its record lists a doubt.", "ωB97M-V": 102.6, "PBE0-D3(BJ)": 98.6, "r²SCAN-D4": 94.2, "LC-ωPBE-D3(BJ)": 119.2, "ωB97M-V in C-PCM": 102.4}, {"member": "water, helped by NH₃", "note": "Direct.", "ωB97M-V": 57.3, "PBE0-D3(BJ)": 58.7, "r²SCAN-D4": 50.3, "LC-ωPBE-D3(BJ)": 68.0, "ωB97M-V in C-PCM": 59.4}, {"member": "OH⁻ with N(CH₃)₄⁺", "note": "Direct. Its zero leaves out the coming together of C₄H₁₂N⁺ and OH⁻ from a dilute bath, whose free energy is +6 kJ/mol by ωB97M-V at 1 mol/L, from three waters round each. Its record lists a doubt.", "PBE0-D3(BJ)": 72.3, "r²SCAN-D4": 67.9, "LC-ωPBE-D3(BJ)": 73.8, "ωB97M-V in C-PCM": 63.7}, {"member": "NH₂O⁻", "note": "Associative.", "ωB97M-V": 38.7, "PBE0-D3(BJ)": 53.2, "r²SCAN-D4": 48.8, "LC-ωPBE-D3(BJ)": 60.8, "ωB97M-V in C-PCM": 42.7}, {"member": "H₂O₂, as an oxidant", "note": "Oxidation in several steps.", "ωB97M-V": 92.4, "PBE0-D3(BJ)": 88.4, "r²SCAN-D4": 73.8, "LC-ωPBE-D3(BJ)": 111.9, "ωB97M-V in C-PCM": 100.2}, {"member": "HO₂⁻, as an oxidant", "note": "Oxidation in several steps.", "ωB97M-V": 39.6, "PBE0-D3(BJ)": 44.3, "r²SCAN-D4": 41.2, "LC-ωPBE-D3(BJ)": 59.5, "ωB97M-V in C-PCM": 40.1}, {"member": "peracetic acid, as an oxidant", "note": "Oxidation in several steps.", "ωB97M-V": 88.8, "PBE0-D3(BJ)": 81.4, "r²SCAN-D4": 65.6, "LC-ωPBE-D3(BJ)": 110.2, "ωB97M-V in C-PCM": 96.1}, {"member": "H₂O₂ with HF, as an oxidant", "note": "Oxidation in several steps. Its zero leaves out the coming together of HF and H₂O₂ from a dilute bath, whose free energy is +10 kJ/mol by ωB97M-V at 1 mol/L, from three waters round each.", "ωB97M-V": 103.3, "PBE0-D3(BJ)": 96.3, "LC-ωPBE-D3(BJ)": 125.5, "ωB97M-V in C-PCM": 106.0}, {"member": "H₂O₂ with F⁻, as an oxidant", "note": "Oxidation in several steps. Its zero leaves out the coming together of F⁻ and H₂O₂ from a dilute bath, whose free energy is −6 kJ/mol by ωB97M-V at 1 mol/L, from three waters round each.", "ωB97M-V": 91.1, "PBE0-D3(BJ)": 77.9, "r²SCAN-D4": 63.1, "LC-ωPBE-D3(BJ)": 117.5, "ωB97M-V in C-PCM": 77.1}, {"member": "H₂O₂ with NH₃, as an oxidant", "note": "Oxidation in several steps. Its zero leaves out the coming together of NH₃ and H₂O₂ from a dilute bath, whose free energy is +3 kJ/mol by ωB97M-V at 1 mol/L, from three waters round each. Its record lists a doubt.", "ωB97M-V": 59.3, "LC-ωPBE-D3(BJ)": 80.9, "ωB97M-V in C-PCM": 62.9}, {"member": "H₂O₂ with HCl, as an oxidant", "note": "Oxidation in several steps. Its zero leaves out the coming together of Cl⁻, H₃O⁺ and H₂O₂ from a dilute bath, whose free energy is +42 kJ/mol by ωB97M-V at 1 mol/L, from three waters round each.", "ωB97M-V": 113.0, "PBE0-D3(BJ)": 102.3, "r²SCAN-D4": 80.8, "LC-ωPBE-D3(BJ)": 135.5, "ωB97M-V in C-PCM": 120.5}, {"member": "peracetic acid with HF, as an oxidant", "note": "Oxidation in several steps. Its zero leaves out the coming together of C₂H₄O₃ and HF from a dilute bath, whose free energy is +7 kJ/mol by ωB97M-V at 1 mol/L, from three waters round each.", "ωB97M-V": 88.1, "PBE0-D3(BJ)": 76.9, "LC-ωPBE-D3(BJ)": 106.2, "ωB97M-V in C-PCM": 93.1}, {"member": "H₂SO₅, as an oxidant", "note": "Oxidation in several steps. Its zero leaves out the coming together of HSO₅⁻ and H₃O⁺ from a dilute bath, whose free energy is +20 kJ/mol by ωB97M-V at 1 mol/L, from three waters round each.", "ωB97M-V": 95.7, "PBE0-D3(BJ)": 83.1, "r²SCAN-D4": 72.2, "LC-ωPBE-D3(BJ)": 107.7, "ωB97M-V in C-PCM": 99.2}, {"member": "ClO⁻, as an oxidant", "note": "Oxidation in one step.", "ωB97M-V": 36.1, "PBE0-D3(BJ)": 42.7, "r²SCAN-D4": 35.4, "LC-ωPBE-D3(BJ)": 47.5, "ωB97M-V in C-PCM": 35.9}]}, {"quantity": "the path's highest free energy above the separate reactants at 25 °C, in kJ/mol", "methods_and_checks": ["Each cluster is a free molecule, whose name gives the bond that breaks after a dash, or as atoms 1 and 2 of its SMILES, and one step's rate isn't a film's etch rate. The functionals' values are def2-TZVPD single points by PySCF 2.15.1, in SMD water unless another continuum is named, on B3LYP-D4's structures, which a learned potential proposed, and with B3LYP-D4's vibrations. Any CCSD(T) is Psi4 1.11's DLPNO, with MP2's correction to the basis limit and ωB97M-V's solvation. The separate reactants are the cluster alone, and the etchant with its waters, each at 1 mol/L but for water, which is pure. Every method's barrier is along the path whose top is the lowest found by ωB97M-V, though it may start from a minimum beside that path, and every method's highest free energy is on that same path, which needn't be the lowest by the other methods. These calculations missed their check against measurements. ωB97M-V's barriers are 13 kJ/mol (17%) off on average for molecules in water, and order 49 of 53 clearly different pairs rightly, but its differences are about as far off as the measured ones are large. Against films' etch rates it's 27 kJ/mol (30%) off for Si, Ge and their compounds, and 44 (54%) too low for metals' oxides. It orders only 24 of 35 clear pairs of films rightly, and wrongly makes nitride faster than silica in dilute HF, and Ge slower than Si in H₂O₂.", {"for": ["OH⁻", "H₃O⁺ (hydrolysis)", "water, helped by H₃PO₄", "water, helped by NH₃", "OH⁻ with N(CH₃)₄⁺"], "about": "Water's own path also runs in such a bath, so a barrier above water's doesn't mean that this etchant slows the step."}, {"for": ["H₃O⁺ (hydrolysis)"], "about": "H₃O⁺ has to stay beside the bond, and one of its own few waters attacks, so its barrier is probably higher than in a bath. "}, {"for": ["HF with H₃O⁺", "F⁻ with NH₄⁺", "HF₂⁻ with NH₄⁺", "OH⁻ with N(CH₃)₄⁺", "H₂O₂ with HF, as an oxidant", "H₂O₂ with F⁻, as an oxidant", "H₂O₂ with NH₃, as an oxidant", "H₂O₂ with HCl, as an oxidant", "peracetic acid with HF, as an oxidant", "H₂SO₅, as an oxidant"], "about": "The etchant's parts start together, and the cost of bringing them together from a dilute bath is left out."}, {"for": ["H₂O₂, as an oxidant", "HO₂⁻, as an oxidant", "peracetic acid, as an oxidant", "H₂O₂ with HF, as an oxidant", "H₂O₂ with F⁻, as an oxidant", "H₂O₂ with NH₃, as an oxidant", "H₂O₂ with HCl, as an oxidant", "peracetic acid with HF, as an oxidant", "H₂SO₅, as an oxidant"], "about": "In our oxidations by peroxides, ωB97M-V is on average 14 kJ/mol (about 12% of the barrier) above CCSD(T) at 100 highest saddles whose O–O is over 1.7 Å, by up to 49, but on average level with it at 292 shorter ones. So a barrier with a long O–O is probably too high, and its choice between two mechanisms with unlike O–O lengths is unreliable."}, {"for": ["H₂O₂, as an oxidant", "HO₂⁻, as an oxidant", "peracetic acid, as an oxidant", "H₂O₂ with HF, as an oxidant", "H₂O₂ with F⁻, as an oxidant", "H₂O₂ with NH₃, as an oxidant", "H₂O₂ with HCl, as an oxidant", "peracetic acid with HF, as an oxidant", "H₂SO₅, as an oxidant", "ClO⁻, as an oxidant"], "about": "The products' complex is the lowest oxidised form that was found, which may lie further steps beyond the last saddle."}, {"for": ["ClO⁻, as an oxidant"], "about": "The search sought only the transfer of the oxidant's O, and not of its Cl, which may be much faster."}], "members": [{"member": "water", "ωB97M-V": 102.5, "PBE0-D3(BJ)": 102.5, "r²SCAN-D4": 96.9, "LC-ωPBE-D3(BJ)": 122.5, "ωB97M-V in C-PCM": 113.6}, {"member": "OH⁻", "ωB97M-V": 39.6, "PBE0-D3(BJ)": 44.4, "r²SCAN-D4": 38.9, "LC-ωPBE-D3(BJ)": 48.4, "ωB97M-V in C-PCM": 36.9}, {"member": "H₃O⁺ (hydrolysis)", "PBE0-D3(BJ)": 155.7, "r²SCAN-D4": 152.0, "LC-ωPBE-D3(BJ)": 173.3, "ωB97M-V in C-PCM": 176.5}, {"member": "HF", "ωB97M-V": 86.8, "PBE0-D3(BJ)": 92.7, "r²SCAN-D4": 86.4, "LC-ωPBE-D3(BJ)": 109.0, "ωB97M-V in C-PCM": 98.1}, {"member": "F⁻", "ωB97M-V": 64.1, "PBE0-D3(BJ)": 70.0, "r²SCAN-D4": 58.1, "LC-ωPBE-D3(BJ)": 90.7, "ωB97M-V in C-PCM": 57.5}, {"member": "HF₂⁻", "ωB97M-V": 83.5, "PBE0-D3(BJ)": 83.2, "r²SCAN-D4": 69.1, "LC-ωPBE-D3(BJ)": 101.8, "ωB97M-V in C-PCM": 79.3}, {"member": "HF with H₃O⁺", "ωB97M-V": 109.9, "PBE0-D3(BJ)": 115.8, "r²SCAN-D4": 108.5, "LC-ωPBE-D3(BJ)": 131.6, "ωB97M-V in C-PCM": 126.9}, {"member": "F⁻ with NH₄⁺", "ωB97M-V": 80.1, "PBE0-D3(BJ)": 78.8, "r²SCAN-D4": 75.2, "LC-ωPBE-D3(BJ)": 102.3, "ωB97M-V in C-PCM": 72.4}, {"member": "HF₂⁻ with NH₄⁺", "ωB97M-V": 75.5, "PBE0-D3(BJ)": 76.1, "r²SCAN-D4": 72.3, "LC-ωPBE-D3(BJ)": 95.0, "ωB97M-V in C-PCM": 77.6}, {"member": "water, helped by H₃PO₄", "ωB97M-V": 102.6, "PBE0-D3(BJ)": 98.6, "r²SCAN-D4": 94.2, "LC-ωPBE-D3(BJ)": 119.2, "ωB97M-V in C-PCM": 102.4}, {"member": "water, helped by NH₃", "ωB97M-V": 57.3, "PBE0-D3(BJ)": 58.7, "r²SCAN-D4": 50.3, "LC-ωPBE-D3(BJ)": 68.0, "ωB97M-V in C-PCM": 59.4}, {"member": "OH⁻ with N(CH₃)₄⁺", "ωB97M-V": 42.2, "PBE0-D3(BJ)": 45.1, "r²SCAN-D4": 40.6, "LC-ωPBE-D3(BJ)": 50.8, "ωB97M-V in C-PCM": 34.4}, {"member": "NH₂O⁻", "ωB97M-V": 20.0, "PBE0-D3(BJ)": 30.5, "r²SCAN-D4": 26.3, "LC-ωPBE-D3(BJ)": 44.1, "ωB97M-V in C-PCM": 21.3}, {"member": "H₂O₂, as an oxidant", "ωB97M-V": 92.4, "PBE0-D3(BJ)": 88.4, "r²SCAN-D4": 73.8, "LC-ωPBE-D3(BJ)": 111.9, "ωB97M-V in C-PCM": 100.2}, {"member": "HO₂⁻, as an oxidant", "ωB97M-V": 39.6, "PBE0-D3(BJ)": 42.8, "r²SCAN-D4": 35.1, "LC-ωPBE-D3(BJ)": 59.5, "ωB97M-V in C-PCM": 35.2}, {"member": "peracetic acid, as an oxidant", "ωB97M-V": 88.8, "PBE0-D3(BJ)": 81.4, "r²SCAN-D4": 65.6, "LC-ωPBE-D3(BJ)": 110.2, "ωB97M-V in C-PCM": 96.1}, {"member": "H₂O₂ with HF, as an oxidant", "ωB97M-V": 103.3, "PBE0-D3(BJ)": 96.3, "LC-ωPBE-D3(BJ)": 125.5, "ωB97M-V in C-PCM": 106.0}, {"member": "H₂O₂ with F⁻, as an oxidant", "ωB97M-V": 91.1, "PBE0-D3(BJ)": 77.9, "r²SCAN-D4": 63.1, "LC-ωPBE-D3(BJ)": 117.5, "ωB97M-V in C-PCM": 77.1}, {"member": "H₂O₂ with NH₃, as an oxidant", "ωB97M-V": 59.3, "LC-ωPBE-D3(BJ)": 80.9, "ωB97M-V in C-PCM": 62.9}, {"member": "H₂O₂ with HCl, as an oxidant", "ωB97M-V": 113.0, "PBE0-D3(BJ)": 102.3, "r²SCAN-D4": 80.8, "LC-ωPBE-D3(BJ)": 135.5, "ωB97M-V in C-PCM": 120.5}, {"member": "peracetic acid with HF, as an oxidant", "ωB97M-V": 88.1, "PBE0-D3(BJ)": 76.9, "LC-ωPBE-D3(BJ)": 106.2, "ωB97M-V in C-PCM": 93.1}, {"member": "H₂SO₅, as an oxidant", "ωB97M-V": 95.7, "PBE0-D3(BJ)": 83.1, "r²SCAN-D4": 72.2, "LC-ωPBE-D3(BJ)": 107.7, "ωB97M-V in C-PCM": 99.2}, {"member": "ClO⁻, as an oxidant", "ωB97M-V": 36.1, "PBE0-D3(BJ)": 42.7, "r²SCAN-D4": 35.4, "LC-ωPBE-D3(BJ)": 47.5, "ωB97M-V in C-PCM": 35.9}]}, {"quantity": "the free energy of the whole reaction with the neutral reagent, between separate molecules with no explicit water at 25 °C, in kJ/mol", "methods_and_checks": ["Each cluster is a free molecule, whose name gives the bond that breaks after a dash, or as atoms 1 and 2 of its SMILES, and one step's rate isn't a film's etch rate. The functionals' values are def2-TZVPD single points by PySCF 2.15.1, in SMD water unless another continuum is named, on B3LYP-D4's structures, which a learned potential proposed, and with B3LYP-D4's vibrations. Any CCSD(T) is Psi4 1.11's DLPNO, with MP2's correction to the basis limit and ωB97M-V's solvation. The separate reactants are the cluster alone, and the etchant with its waters, each at 1 mol/L but for water, which is pure.", "Against eight measured equilibria, ωB97M-V's net reactions are 28 kJ/mol (109%) too favourable for the four in which HF replaces a borate's OH, and 6 (47%) off on average for the rest.", {"for": ["HF"], "about": "Against the NBS tables (Wagman et al., J. Phys. Chem. Ref. Data 11, Suppl. 2, 1982), ωB97M-V in SMD hydrates a lone HF 14 kJ/mol (43%) too weakly, and a water 4 kJ/mol (16%) too strongly, which by itself makes the side with HF too high."}], "members": [{"member": "water", "ωB97M-V": -58.8, "PBE0-D3(BJ)": -37.1, "r²SCAN-D4": -52.6, "LC-ωPBE-D3(BJ)": -41.7, "CCSD(T)": -49.3, "ωB97M-V in C-PCM": -61.9}, {"member": "HF", "ωB97M-V": -91.9, "PBE0-D3(BJ)": -67.5, "r²SCAN-D4": -83.9, "LC-ωPBE-D3(BJ)": -76.0, "CCSD(T)": -79.9, "ωB97M-V in C-PCM": -90.2}, {"member": "H₂O₂, as an oxidant", "ωB97M-V": -499.2, "PBE0-D3(BJ)": -472.6, "r²SCAN-D4": -487.7, "LC-ωPBE-D3(BJ)": -488.0, "CCSD(T)": -504.8, "ωB97M-V in C-PCM": -501.5}, {"member": "peracetic acid, as an oxidant", "ωB97M-V": -502.6, "PBE0-D3(BJ)": -473.6, "r²SCAN-D4": -481.6, "LC-ωPBE-D3(BJ)": -492.4, "CCSD(T)": -505.4, "ωB97M-V in C-PCM": -503.0}, {"member": "H₂SO₅, as an oxidant", "ωB97M-V": -521.4, "PBE0-D3(BJ)": -494.6, "r²SCAN-D4": -502.3, "LC-ωPBE-D3(BJ)": -513.8, "CCSD(T)": -524.6, "ωB97M-V in C-PCM": -522.8}], "agreement": {"margin": 4.0, "all methods": {"on_each_member's_sign": {"agree": 5, "disagree": 0}, "on_each_pair's_order": {"agree": 9, "disagree": 1}}, "PBE0-D3(BJ) against ωB97M-V": {"on_each_member's_sign": {"agree": 5, "disagree": 0}, "on_each_pair's_order": {"agree": 9, "disagree": 0, "too_close_to_tell": 1}, "mean_difference": 25.7, "mean_absolute_difference_as_percent_of_the_mean_size": 7.7, "mean_absolute_difference_in_changes_between_members_as_percent_of_their_mean_size": 1.3}, "r²SCAN-D4 against ωB97M-V": {"on_each_member's_sign": {"agree": 5, "disagree": 0}, "on_each_pair's_order": {"agree": 9, "disagree": 0, "too_close_to_tell": 1}, "mean_difference": 13.2, "mean_absolute_difference_as_percent_of_the_mean_size": 3.9, "mean_absolute_difference_in_changes_between_members_as_percent_of_their_mean_size": 3.0}, "LC-ωPBE-D3(BJ) against ωB97M-V": {"on_each_member's_sign": {"agree": 5, "disagree": 0}, "on_each_pair's_order": {"agree": 9, "disagree": 0, "too_close_to_tell": 1}, "mean_difference": 12.4, "mean_absolute_difference_as_percent_of_the_mean_size": 3.7, "mean_absolute_difference_in_changes_between_members_as_percent_of_their_mean_size": 1.8}, "CCSD(T) against ωB97M-V": {"on_each_member's_sign": {"agree": 5, "disagree": 0}, "on_each_pair's_order": {"agree": 9, "disagree": 0, "too_close_to_tell": 1}, "mean_difference": 1.98, "mean_absolute_difference_as_percent_of_the_mean_size": 2.0, "mean_absolute_difference_in_changes_between_members_as_percent_of_their_mean_size": 3.6}, "ωB97M-V in C-PCM against ωB97M-V": {"on_each_member's_sign": {"agree": 5, "disagree": 0}, "on_each_pair's_order": {"agree": 9, "disagree": 0, "too_close_to_tell": 1}, "mean_difference": -1.1, "mean_absolute_difference_as_percent_of_the_mean_size": 0.5, "mean_absolute_difference_in_changes_between_members_as_percent_of_their_mean_size": 0.9}}}]}